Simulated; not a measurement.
{"series": "Core levels after adsorption of compounds of Ru on bare Co(0001)", "what_changes": "the ligands", "about": "These values are gathered from the members' own records, and the series may have further members that aren't given here. A pair of members is compared in the methods that have both. The methods disagree on it if two put it in opposite orders, each by more than any stated margin, and it's otherwise too close to tell if one is within that margin. Signs are counted likewise. A percentage is null where the mean size is within the margin. Agreement between methods doesn't show that they're right.", "quantities": [{"quantity": "Ru 3d5/2 binding energy from the Fermi level, in eV", "methods_and_checks": ["Plane-wave PAW DFT in VASP 6.6.1, as the difference of total energies with and without a core hole, corrected on a surface for the hole's periodic images. Each functional takes the same structure, which r²SCAN+rVV10 in our DFT code relaxed, mostly from a learned potential's proposal. Each element's binding energies are tied to one measured line, so the functionals' agreement on their size shows little, and it's their changes between members that test them. The runs have a frozen core, and on our test molecules r²SCAN's 2p shifts of Al, Si, P and S were on average 6 to 7% larger than all-electron PySCF's, by up to 0.6 eV, and some metals' were off by as large a share or more. A small shift whose initial- and final-state parts nearly cancel can be off by a larger one. A member with unlike atoms of an element gives the sort that its note names. Unless the quantity names an element, that atom can be of another element from one member to the next, as the one that binds comes first. Outside metals each face has its own zero, its vacuum level, so a change of binding energy between faces includes that of their potentials, and spectra wouldn't show it as it stands. Members can differ in their site and coverage, and their own records have the known errors."], "members": [{"member": "RuCp2", "note": "3d5/2 of Ru in RuCp2, bonded to 6 C, and to 4 Co of the surface; its own record has a doubt; its sort is unchecked against measurements", "r²SCAN": 279.66, "RPBE": 279.66, "PBEsol": 279.66}, {"member": "Ru(chd)(CO)3", "note": "3d5/2 of Ru in Ru(chd)(CO)3, bonded to 7 C, and to Co of the surface; its sort is unchecked against measurements", "r²SCAN": 280.49, "RPBE": 280.45, "PBEsol": 280.38}, {"member": "Ru(C6H6)(chd)", "note": "3d5/2 of Ru in Ru(C6H6)(chd), bonded to 8 C, and to 3 Co of the surface; its own record has a doubt; its sort is unchecked against measurements", "r²SCAN": 279.84, "RPBE": 279.9, "PBEsol": 279.87}], "agreement": {"margin": 0.1, "all methods": {"on_each_member's_sign": {"agree": 3, "disagree": 0}, "on_each_pair's_order": {"agree": 3, "disagree": 0}}, "RPBE against r²SCAN": {"on_each_member's_sign": {"agree": 3, "disagree": 0}, "on_each_pair's_order": {"agree": 3, "disagree": 0}, "mean_difference": 0.00667, "mean_absolute_difference_as_percent_of_the_mean_size": 0.0, "mean_absolute_difference_in_changes_between_members_as_percent_of_their_mean_size": 12.0}, "PBEsol against r²SCAN": {"on_each_member's_sign": {"agree": 3, "disagree": 0}, "on_each_pair's_order": {"agree": 3, "disagree": 0}, "mean_difference": -0.0267, "mean_absolute_difference_as_percent_of_the_mean_size": 0.0, "mean_absolute_difference_in_changes_between_members_as_percent_of_their_mean_size": 16.9}}}, {"quantity": "shift of the named atom's line from the free molecule's, in eV", "methods_and_checks": ["Plane-wave PAW DFT in VASP 6.6.1, as the difference of total energies with and without a core hole, corrected on a surface for the hole's periodic images. Each functional takes the same structure, which r²SCAN+rVV10 in our DFT code relaxed, mostly from a learned potential's proposal. Each element's binding energies are tied to one measured line, so the functionals' agreement on their size shows little, and it's their changes between members that test them. The runs have a frozen core, and on our test molecules r²SCAN's 2p shifts of Al, Si, P and S were on average 6 to 7% larger than all-electron PySCF's, by up to 0.6 eV, and some metals' were off by as large a share or more. A small shift whose initial- and final-state parts nearly cancel can be off by a larger one. A member with unlike atoms of an element gives the sort that its note names. Unless the quantity names an element, that atom can be of another element from one member to the next, as the one that binds comes first. Outside metals each face has its own zero, its vacuum level, so a change of binding energy between faces includes that of their potentials, and spectra wouldn't show it as it stands. Members can differ in their site and coverage, and their own records have the known errors."], "members": [{"member": "RuCp2", "note": "3d5/2 of Ru in RuCp2, bonded to 6 C, and to 4 Co of the surface; counted from free RuCp2's Ru bonded to 10 C; its own record has a doubt; its sort is unchecked against measurements", "r²SCAN": -1.1, "RPBE": -1.22, "PBEsol": -0.95}, {"member": "Ru(chd)(CO)3", "note": "3d5/2 of Ru in Ru(chd)(CO)3, bonded to 7 C, and to Co of the surface; counted from free Ru(chd)(CO)3's Ru bonded to 7 C; its sort is unchecked against measurements", "r²SCAN": -1.92, "RPBE": -1.99, "PBEsol": -1.75}, {"member": "Ru(C6H6)(chd)", "note": "3d5/2 of Ru in Ru(C6H6)(chd), bonded to 8 C, and to 3 Co of the surface; counted from free Ru(C6H6)(chd)'s Ru bonded to 10 C; its own record has a doubt; its sort is unchecked against measurements", "r²SCAN": -0.49, "RPBE": -0.6, "PBEsol": -0.36}], "agreement": {"margin": 0.1, "all methods": {"on_each_member's_sign": {"agree": 3, "disagree": 0}, "on_each_pair's_order": {"agree": 3, "disagree": 0}}, "RPBE against r²SCAN": {"on_each_member's_sign": {"agree": 3, "disagree": 0}, "on_each_pair's_order": {"agree": 3, "disagree": 0}, "mean_difference": -0.1, "mean_absolute_difference_as_percent_of_the_mean_size": 8.5, "mean_absolute_difference_in_changes_between_members_as_percent_of_their_mean_size": 3.5}, "PBEsol against r²SCAN": {"on_each_member's_sign": {"agree": 3, "disagree": 0}, "on_each_pair's_order": {"agree": 3, "disagree": 0}, "mean_difference": 0.15, "mean_absolute_difference_as_percent_of_the_mean_size": 12.8, "mean_absolute_difference_in_changes_between_members_as_percent_of_their_mean_size": 2.8}}}, {"quantity": "C 1s binding energy from the Fermi level, in eV", "methods_and_checks": ["Plane-wave PAW DFT in VASP 6.6.1, as the difference of total energies with and without a core hole, corrected on a surface for the hole's periodic images. Each functional takes the same structure, which r²SCAN+rVV10 in our DFT code relaxed, mostly from a learned potential's proposal. Each element's binding energies are tied to one measured line, so the functionals' agreement on their size shows little, and it's their changes between members that test them. The runs have a frozen core, and on our test molecules r²SCAN's 2p shifts of Al, Si, P and S were on average 6 to 7% larger than all-electron PySCF's, by up to 0.6 eV, and some metals' were off by as large a share or more. A small shift whose initial- and final-state parts nearly cancel can be off by a larger one. A member with unlike atoms of an element gives the sort that its note names. Unless the quantity names an element, that atom can be of another element from one member to the next, as the one that binds comes first. Outside metals each face has its own zero, its vacuum level, so a change of binding energy between faces includes that of their potentials, and spectra wouldn't show it as it stands. Members can differ in their site and coverage, and their own records have the known errors."], "members": [{"member": "RuCp2", "note": "1s of C in RuCp2, bonded to H and 2 C, and to Co of the surface; its own record has a doubt; its sort is unchecked against measurements", "r²SCAN": 283.84, "RPBE": 283.87, "PBEsol": 283.98}, {"member": "Ru(chd)(CO)3", "note": "1s of C in Ru(chd)(CO)3, bonded to O and Ru, and to 2 Co of the surface; its sort is unchecked against measurements", "r²SCAN": 285.45, "RPBE": 285.43, "PBEsol": 285.63}, {"member": "Ru(C6H6)(chd)", "note": "1s of C in Ru(C6H6)(chd), bonded to H and 2 C, and to 2 Co of the surface; its own record has a doubt; its sort is unchecked against measurements", "r²SCAN": 284.0, "RPBE": 284.13, "PBEsol": 284.26}], "agreement": {"margin": 0.1, "all methods": {"on_each_member's_sign": {"agree": 3, "disagree": 0}, "on_each_pair's_order": {"agree": 3, "disagree": 0}}, "RPBE against r²SCAN": {"on_each_member's_sign": {"agree": 3, "disagree": 0}, "on_each_pair's_order": {"agree": 3, "disagree": 0}, "mean_difference": 0.0467, "mean_absolute_difference_as_percent_of_the_mean_size": 0.0, "mean_absolute_difference_in_changes_between_members_as_percent_of_their_mean_size": 9.3}, "PBEsol against r²SCAN": {"on_each_member's_sign": {"agree": 3, "disagree": 0}, "on_each_pair's_order": {"agree": 3, "disagree": 0}, "mean_difference": 0.193, "mean_absolute_difference_as_percent_of_the_mean_size": 0.1, "mean_absolute_difference_in_changes_between_members_as_percent_of_their_mean_size": 7.5}}}, {"quantity": "shift from the substrate's own line, of a surface atom that the species has changed, in eV", "methods_and_checks": ["Plane-wave PAW DFT in VASP 6.6.1, as the difference of total energies with and without a core hole, corrected on a surface for the hole's periodic images. Each functional takes the same structure, which r²SCAN+rVV10 in our DFT code relaxed, mostly from a learned potential's proposal. Each element's binding energies are tied to one measured line, so the functionals' agreement on their size shows little, and it's their changes between members that test them. The runs have a frozen core, and on our test molecules r²SCAN's 2p shifts of Al, Si, P and S were on average 6 to 7% larger than all-electron PySCF's, by up to 0.6 eV, and some metals' were off by as large a share or more. A small shift whose initial- and final-state parts nearly cancel can be off by a larger one. A member with unlike atoms of an element gives the sort that its note names. Unless the quantity names an element, that atom can be of another element from one member to the next, as the one that binds comes first. Outside metals each face has its own zero, its vacuum level, so a change of binding energy between faces includes that of their potentials, and spectra wouldn't show it as it stands. Members can differ in their site and coverage, and their own records have the known errors."], "members": [{"member": "RuCp2", "note": "2p3/2 of surface Co bonded to 9 Co, and to 2 C of the species; its own record has a doubt; its sort is unchecked against measurements", "r²SCAN": -0.14, "RPBE": -0.14, "PBEsol": -0.15}, {"member": "Ru(chd)(CO)3", "note": "2p3/2 of surface Co bonded to 9 Co, and to C of the species; its own record has a doubt; its sort is unchecked against measurements", "r²SCAN": -0.04, "RPBE": -0.08, "PBEsol": -0.09}, {"member": "Ru(C6H6)(chd)", "note": "2p3/2 of surface Co bonded to 9 Co, and to 2 C and Ru of the species; its own record has a doubt; its sort is unchecked against measurements", "r²SCAN": 0.08, "RPBE": 0.09, "PBEsol": 0.07}], "agreement": {"margin": 0.1, "all methods": {"on_each_member's_sign": {"agree": 1, "disagree": 0, "too_close_to_tell": 2}, "on_each_pair's_order": {"agree": 2, "disagree": 0, "too_close_to_tell": 1}}, "RPBE against r²SCAN": {"on_each_member's_sign": {"agree": 1, "disagree": 0, "too_close_to_tell": 2}, "on_each_pair's_order": {"agree": 2, "disagree": 0, "too_close_to_tell": 1}, "mean_difference": -0.01, "mean_absolute_difference_as_percent_of_the_mean_size": null, "mean_absolute_difference_in_changes_between_members_as_percent_of_their_mean_size": 22.7}, "PBEsol against r²SCAN": {"on_each_member's_sign": {"agree": 1, "disagree": 0, "too_close_to_tell": 2}, "on_each_pair's_order": {"agree": 2, "disagree": 0, "too_close_to_tell": 1}, "mean_difference": -0.0233, "mean_absolute_difference_as_percent_of_the_mean_size": null, "mean_absolute_difference_in_changes_between_members_as_percent_of_their_mean_size": 18.2}}}]}